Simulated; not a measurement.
{"formula": "NaLi3V4O12", "space_group": "C2", "property": "refractive index and optical absorption", "method": {"name": "r²SCAN by independent particles, moved to HSE06's gap, without excitons, local fields, phonons or spin–orbit coupling", "program": "dft", "known_error": "In our tests on 54 crystals with direct gaps over 1.2 eV, it missed the refractive index measured below the gap by 3% on average, while Abbe numbers were about a quarter too high, and absorption near the edge was often only half the measured."}, "notes": ["The onsets share the error of HSE06's gap. In our tests on 35 oxides of early transition metals to which it gave over 4 eV, HSE06's gap was always wider than the measured one, mostly an edge of absorption, by 1.0 eV on average.", "Coordinates of k are in the reciprocal axes of the conventional cell.", "The remaining notes are on the crystal's structure and ground state.", "In a chromate or an alkali metal's vanadate, the gap in r²SCAN can be too wide, as four were by 15 to 23% in our tests."], "caution": "The crystal's structure or ground state is in some doubt; see the notes after the results.", "structure": {"cell": {"a": 10.129, "b": 9.09, "c": 5.744, "beta": 110.8}, "sites": [["Na", "2a", 0, 0.0056, 0], ["Li", "2a", 0, 0.3833, 0], ["Li", "2b", 0, 0.1937, 0.5], ["Li", "2b", 0, 0.5157, 0.5], ["V", "4c", 0.2025, 0.6973, 0.9917], ["V", "4c", 0.209, 0.8834, 0.4978], ["O", "4c", 0.1156, 0.3831, 0.3962], ["O", "4c", 0.1236, 0.191, 0.8962], ["O", "4c", 0.1422, 0.8085, 0.7189], ["O", "4c", 0.1477, 0.0511, 0.4339], ["O", "4c", 0.1389, 0.7829, 0.2125], ["O", "4c", 0.1338, 0.5326, 0.9101]], "relaxed_in": "r²SCAN", "starting_structure": "a calculated one from the Materials Project"}, "values": {"refractive_index_at_long_wavelengths": 1.97, "electronic_permittivity": 3.87, "refractive_index_at_589_nm": 2.03, "refractive_index_at_589_nm_by_polarisation": {"at 9° from c": 1.94, "along b": 2.06, "nearly perpendicular to the bc plane": 2.08}, "birefringence_at_long_wavelengths": 0.136, "birefringence_at_589_nm": 0.138, "abbe_number": 23, "onset_of_direct_absorption_at_1_per_μm_eV": 4.74, "onset_above_band_gap_eV": 0.09, "onset_of_direct_absorption_at_10_per_μm_eV": 4.84, "direct_absorption_at_589_nm_per_μm": 0, "efficiency_of_an_ideal_solar_cell_0.5_μm_thick_by_direct_absorption_percent": 0.0}, "ground_state": {"method": "r²SCAN", "program": "dft", "energy_above_hull_meV_per_atom": 9, "magnetic_order": "none"}, "notes_on_the_results": {"notes": ["Every transition is moved up by 1.24 eV, which makes the least direct gap 4.73 eV, as in HSE06. The band gap in HSE06 is 4.65 eV, and without phonons nothing is absorbed between the two.", "The transition across r²SCAN's least direct gap, at a point near k = (0.18, 0.04, −0.38), is forbidden or nearly so: its Kane energy 2|p|²/m is under 0.01 eV. The first transition at that point whose mean Kane energy is 1 eV or more lies 2.76 eV higher.", "The polarisations' onsets lie close together: their spread, from where one reaches 1 per μm to where all do, is 0.03 eV.", "Up to 12 eV, the mean ε₂, smoothed by 0.1 eV, has peaks of 5.8 at 6.0 eV, 4.9 at 8.2 eV and 5.3 at 9.0 eV.", "The remaining notes are on the crystal's structure and ground state.", "The crystal's relaxation moved far from the starting structure.", "Started from a learned potential's guess instead, DFT relaxes the crystal into another form, with space group C2 and 12.86 Å³ per atom, which is 6 meV per atom lower, and which the energy above the hull doesn't count."]}, "run_times": {"this_property": ["HSE06 single point with band energies (20 atoms, 24 k-points, bands at 6 k-points): 28 s on 16 vCPUs (Intel Xeon).", "r²SCAN single point with independent-particle optics (20 atoms, 75 k-points, 147 bands, k·p interpolation between the k-points): 59 s on 4 vCPUs (AMD EPYC).", "r²SCAN single point with independent-particle optics (20 atoms, 75 k-points, 1 k-point for the optics, 51 empty bands): 29 s on 4 vCPUs (AMD EPYC).", "Together these used 13 vCPU-minutes."]}}